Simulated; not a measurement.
{"formula": "Cs8Au3Br4", "space_group": "C2/m", "property": "band gap and magnetic moments under pressure", "method": {"name": "r²SCAN+rVV10, from cells of slightly less and more volume with the shape and atoms relaxed, at 0 K", "program": "dft", "known_error": "In our tests of r²SCAN on nine mostly stiff crystals without moments, the gap's dE/d ln V was on average 1.0 eV from the measured one and its dE/dP 7 meV per GPa, though a soft crystal's error per GPa can be many times that, and those tests say nothing of a magnet's slopes."}, "notes": ["The remaining notes are on the crystal's structure and ground state.", "With spin–orbit coupling a gap in r²SCAN+rVV10 is usually too narrow, so it needn't be nearer the real one than the gap without.", "r²SCAN+rVV10 can choose the wrong magnetic order, or give one to a crystal that really has none."], "caution": "Some of these results are doubtful; see the notes after them.", "structure": {"cell": {"a": 14.39, "b": 14.409, "c": 10.131, "beta": 134.6}, "sites": [["Cs", "4g", 0, 0.2488, 0], ["Cs", "4h", 0, 0.2509, 0.5], ["Cs", "4i", 0.2496, 0, 0.4995], ["Cs", "4i", 0.2524, 0, 0.0042], ["Au", "2a", 0, 0, 0], ["Au", "4e", 0.25, 0.25, 0], ["Br", "2b", 0, 0.5, 0], ["Br", "2d", 0, 0.5, 0.5], ["Br", "4f", 0.25, 0.25, 0.5]], "relaxed_in": "r²SCAN+rVV10", "starting_structure": "a calculated one from the Alexandria database"}, "values": {"gap_slope_with_pressure_meV_per_GPa": -52.3, "gap_slope_with_log_volume_eV": 0.56, "least_direct_gap_slope_with_log_volume_eV": 0.23, "log_moment_slope_with_log_volume": -0.01, "hydrostatic_bulk_modulus_GPa": 10.7}, "ground_state": {"method": "r²SCAN+rVV10", "program": "dft", "energy_above_hull_meV_per_atom": 79, "band_gap_eV": 0.11, "band_gap_with_spin_orbit_eV": 0.0, "magnetic_order": "ferromagnetic", "kind_of_order_is_decided_in_this_method": false}, "notes_on_the_results": {"notes": ["With 1% less and more volume (steps of 0.01 in ln V), and the shape and atoms relaxed, in the same magnetic order, the pressure changes by +0.11 and −0.10 GPa, which is a bulk modulus of 10.7 GPa. Each 1% of volume changes a by 0.33%, b by 0.33% and c by 0.38%, and the angles too.", "The r²SCAN+rVV10 gap changes by −6 meV when squeezed and by +5 meV when stretched, so dE/d ln V is 0.56 eV and dE/dP is −52.3 meV per GPa.", "The least direct gap changes by −3 meV when squeezed and by +2 meV when stretched, so its dE/d ln V is 0.23 eV and its dE/dP is −21.7 meV per GPa.", "The integral of the spin density's size, which is 0.07 μB per atom, changes by +0.01% when squeezed and by −0.01% when stretched, so d ln m/d ln V is −0.01. The net moment doesn't change.", "A slope of under 1 eV in the volume is within the method's error, so even its sign is unsure.", "Spin–orbit coupling closes the gap in r²SCAN+rVV10, so these values, which leave it out, may be far off.", "The remaining notes are on the crystal's structure and ground state.", "The magnetic order is undecided, since a rougher run with opposed spins, which are slight within the atomic spheres, ended near or below parallel spins and wasn't followed up.", "In r²SCAN+rVV10, a gap as narrow as this crystal's is often half the real one, or less."]}, "run_times": {"this_property": ["r²SCAN+rVV10 relaxation in a fixed cell, 7 runs (15 atoms, 60 k-points, spin-polarised): from 29 s (1 step) to 3.4 min (3 steps) on 16 vCPUs (Intel Xeon), summing to 7.3 min.", "r²SCAN+rVV10 single point with band energies, 3 runs (15 atoms, 60 k-points, spin-polarised): from 52 s (bands at 66 k-points) to 83 s (bands at 84 k-points) on 16 vCPUs (Intel Xeon), summing to 3.4 min.", "Together these used 2.8 vCPU-hours."]}}